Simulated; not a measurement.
{"formula": "Fe2Ni", "space_group": "Immm", "property": "relaxed structure and formation energy", "method": {"name": "r²SCAN", "program": "dft", "known_error": "On magnetic metals in our tests, it missed measured formation enthalpies by 0.08 eV per atom and volumes by 2% on average. Its competing phases and elements may have used any of our builds. Put on one zero, their energies agreed within 0.13 meV per atom in nine of ten, but about one magnetic run in fifty ended in another state."}, "notes": ["A learned potential took the relaxation's first steps, and DFT finished it. No distortion of lower symmetry was looked for, except any that an order of spins or orbitals brings, so the crystal may be unstable against one.", "The hull is built from a list of measured and predicted phases of these elements, in the same method. Most of those were relaxed by a learned potential and then loosely by DFT, which in a few left the potential's cell as it was.", "In our tests the cohesive energies of 22 transition metals missed by 0.4 eV per atom on average, and a compound carries its elements' errors in proportion.", "The states at the Fermi level are averaged over about 0.1 eV.", "The formation energy is relative to ferromagnetic bcc Fe and ferromagnetic fcc Ni.", "r²SCAN puts the magnetic metals Cr, Fe and Co too low in energy beside many of their compounds, so one that has been made can seem unstable, most of all where that element is among its competing phases. In our tests, the formation energies of CoSb, Co₂P, Zr₂Co, HfCo₂, FeGe, FeSi and Cr₃Si lay about 0.1 to 0.2 eV per atom above measured ones, but those of Pt's alloys with Cr or Fe (CrPt₃, FePt, FePt₃ and Fe₃Pt) lay about as far below.", "r²SCAN can give a metal moments that are too large, or that the real one lacks, and can choose the wrong order."], "values": {"formation_energy_eV_per_atom": -0.041, "energy_above_hull_meV_per_atom": 38, "cohesive_energy_eV_per_atom": 4.7, "band_gap_eV": 0.0, "states_at_fermi_level_per_eV_per_atom": 0.53, "unenhanced_sommerfeld_coefficient_mJ_per_K2_per_mol_of_atoms": 1.24, "density_g_per_cm3": 8.16, "volume_Å3_per_atom": 11.55, "magnetic_order": "ferromagnetic", "kind_of_order_is_decided_in_this_method": true, "net_moment_μB_per_formula_unit": 6.51, "dimensions_of_bonding": 3, "is_polar": false, "nearest_neighbours_Å": {"Fe–Ni": 2.47}, "neighbours": {"Fe": "5 Ni (4 at 2.47 and 1 at 2.79 Å) and 7 Fe (4 at 2.49, 2 at 2.63 and 1 at 2.75 Å)", "Ni": "10 Fe (8 at 2.47 and 2 at 2.79 Å) and 2 Ni at 2.63 Å"}, "lowest_mixture_of_other_formulas": [{"formula": "FeNi", "space_group": "P4/mmm", "share_of_atoms": 0.571, "formation_energy_eV_per_atom": -0.105, "structure_is_from": "the Materials Project"}, {"formula": "Fe8Ni", "space_group": "I4/mmm", "share_of_atoms": 0.429, "formation_energy_eV_per_atom": -0.044, "structure_is_from": "Alexandria"}], "energy_above_that_mixture_meV_per_atom": 38}, "structure": {"cell": {"a": 2.635, "b": 3.159, "c": 8.328}, "sites": [["Fe", "4i", 0, 0, 0.3348], ["Ni", "2a", 0, 0, 0]], "relaxed_in": "r²SCAN", "before_relaxation": {"source": "a calculated one from the Alexandria database", "space_group": "Immm", "cell": {"a": 2.556, "b": 3.404, "c": 7.981}, "sites": [["Fe", "4i", 0, 0, 0.3348], ["Ni", "2a", 0, 0, 0]]}}, "notes_on_the_results": {"notes": ["Another structure of this formula, one from Alexandria in space group Cmcm, lies 1 meV per atom below the crystal, which counts as a tie, and has nearly the same volume."]}, "run_times": {"relaxation_and_ground_state": ["The learned potential PET-OMat, first guess at the structure, which DFT may not use (3 atoms): 8 s on 4 vCPUs (AMD EPYC).", "r²SCAN single point, 14 runs: from 6 s (3 atoms, 243 k-points, spin-polarised) to 15 s (6 atoms, 648 k-points, spin-polarised, light settings) on 4 vCPUs (AMD EPYC), summing to 2.6 min.", "r²SCAN single point, 8 runs (spin-polarised, light settings): from 6 s (6 atoms, 800 k-points) to 15 s (12 atoms, 576 k-points) on 16 vCPUs (AMD EPYC), summing to 69 s.", "r²SCAN relaxation, 2 runs (3 atoms, 1,125 k-points, spin-polarised): 10 s (2 steps) and 24 s (8 steps) on 4 vCPUs (AMD EPYC).", "r²SCAN relaxation, 6 runs (spin-polarised): from 9 s (6 atoms, 576 k-points, 4 steps) to 29 s (6 atoms, 1,260 k-points, 7 steps) on 16 vCPUs (AMD EPYC), summing to 1.7 min.", "r²SCAN single point with band energies (3 atoms, 6,480 k-points, bands at 959 k-points, spin-polarised): 16 s on 16 vCPUs (AMD EPYC).", "Together these used 63 vCPU-minutes."]}}